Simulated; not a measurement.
{"formula": "MgZn3Se4", "space_group": "P-43m", "property": "a dopant's or impurity's charge states, levels and formation energy", "of": {"defect": "Br on Se's site"}, "series": ["Guests on Se's site in MgZn3Se4 (P-43m)", "Br on Se's site in different crystals"], "results": {"r²SCAN": {"method": {"name": "r²SCAN supercell at one k-point, searched from several starting structures in PBEsol, corrected for its size, and set against HSE06's band edges, with the energies of the states that are stable or nearly so from a larger supercell of 96 atoms", "program": "VASP 6.6.1 for the supercells and the alignment of the band edges, and our DFT code for the host's permittivities, gap in HSE06 and competing phases, with our own scripts for the search, the relaxations and the size correction", "known_error": "As it's run here, 16 levels of single donors were 0.12 eV from measured ones on average, or 39% of their mean depth. It gave no value for 4 more, which may be the harder ones. The tests of the method as it's run here weren't blind: the calculation, and our rules for which values count, were refined after results on those cases had been seen, though nothing was fitted to them. With earlier builds and no larger supercell, a blind test missed our pass mark on 20 donors, whose depths were 0.15 eV from measured ones on average (75% of the mean depth). Formation energies were checked only for 8 interstitial 3d metals in Si, and were 0.43 eV (16%) from measured ones on average, and mostly too low.", "formation_energies": "They are VASP's, all lowered by 0.01 eV, which is our DFT code's difference from it on single points at a charge of +1, each with its own elements. That is because VASP's PAW files here are lighter."}, "values": {"host_band_gap_in_HSE06_eV": 2.64, "stable_charges": [1, 0], "transition_levels": [{"charges": "+1/0", "rests_on": "a hydrogen-like model with r²SCAN's band mass", "above_valence_band_eV": 2.61, "below_conduction_band_eV": 0.03, "kind": "shallow donor"}], "formation_energy_with_fermi_level_at_valence_band_top_eV": {"+1": -0.98, "0": 1.63}, "formation_energy_with_fermi_level_in_mid_gap_eV": 0.34, "growth_for_these_energies": {"favours_the_defect": "most", "chemical_potentials_from_elements_at_0_K_eV": {"Br": -1.95, "Se": -1.7}, "in_equilibrium_with": ["the phases into which the crystal would decompose, in its place", "elemental Zn", "solid ZnSe from the Materials Project", "solid MgSe from the Materials Project", "solid MgBr₂ from the Materials Project"]}}, "bader_charges": {"method": "Bader's partition of r²SCAN's density in our DFT code, on VASP's structures and spins, in units of e. They are usually much smaller than formal charges.", "by_the_cell's_charge": {"+1": {"guest": -0.69, "atom_that_it_replaces": -1.04, "nearest_neighbours": [{"element": "Mg", "count": 1, "mean_charge": 1.65, "in_the_perfect_crystal": 1.64}, {"element": "Zn", "count": 3, "mean_charge": 0.86, "in_the_perfect_crystal": 0.84}]}}}, "second_code": {"method": "Our DFT code repeated the stable states in r²SCAN as single points on VASP's structures and spins, with its own PAW files and its own energies of the elements. It then searched each for a lower electronic state, with the spin free and the atoms held. The structures, the band edges, any change in a larger supercell and any hydrogen-like estimate are taken from the first calculation, so those aren't checked.", "formation_energy_from_the_elements_in_mid_gap": {"VASP_eV": 0.1, "dft_eV": 0.09}, "search_by_charge": {"+1": "It found no state more than 0.05 eV lower."}}}, "HSE06": {"method": {"name": "HSE06 supercell at one k-point, with the atoms relaxed from where r²SCAN left them after a search in PBEsol, and corrected for its size, with r²SCAN's changes of energy in a larger supercell of 96 atoms", "program": "Our DFT code, after the semilocal runs in VASP 6.6.1, with our own scripts for the search, the relaxations and the size correction", "known_error": "As it's run here, 19 levels of single donors were 0.10 eV from measured ones on average, or 32% of their mean depth. It gave no value for 1 more, which may be the harder ones. The tests of the method as it's run here weren't blind: the calculation, and our rules for which values count, were refined after results on those cases had been seen, though nothing was fitted to them. With an earlier build of VASP, no larger supercell and the atoms held, a blind test missed our pass mark on 20 donors, whose depths were 0.13 eV from measured ones on average (59% of the mean depth)."}, "values": {"host_band_gap_eV": 2.64, "stable_charges": [1, 0], "transition_levels": [{"charges": "+1/0", "rests_on": "a hydrogen-like model with r²SCAN's band mass", "above_valence_band_eV": 2.61, "below_conduction_band_eV": 0.03, "kind": "shallow donor"}]}}, "DD-RSH-CAM": {"method": {"name": "DD-RSH-CAM supercell at one k-point, with the atoms relaxed from where r²SCAN left them after a search in PBEsol, and corrected for its size, with r²SCAN's changes of energy in a larger supercell of 96 atoms", "program": "Our DFT code, after the semilocal runs in VASP 6.6.1, with our own scripts for the search, the relaxations and the size correction", "known_error": "As it's run here, 20 levels of single donors were 0.15 eV from measured ones on average, or 50% of their mean depth, and mostly too deep. The tests of the method as it's run here weren't blind: the calculation, and our rules for which values count, were refined after results on those cases had been seen, though nothing was fitted to them. With an earlier build of VASP, no larger supercell and the atoms held, a blind test missed our pass mark on 17 donors, whose depths were 0.19 eV from measured ones on average (79% of the mean depth)."}, "values": {"host_band_gap_eV": 3.37, "stable_charges": [1, 0], "transition_levels": [{"charges": "+1/0", "rests_on": "a hydrogen-like model with r²SCAN's band mass", "above_valence_band_eV": 3.34, "below_conduction_band_eV": 0.03, "kind": "shallow donor"}]}}}, "agreement": "The functionals r²SCAN, HSE06 and DD-RSH-CAM agree that this defect can turn positive (a donor level), and that it is stable at a charge of +1 and 0. A level counts here however deep it is, and needn't dope the crystal. The one level that can be compared is (+1/0): r²SCAN, HSE06 and DD-RSH-CAM make it shallow by the same hydrogen-like model, and differ by under 1% of the gap. These results aren't independent: the hybrids start from r²SCAN's structures and spins, or from each other's, and try no other charge, and r²SCAN takes HSE06's band edges.", "formation_energy_from_the_elements_in_mid_gap": {"about": "The guest comes from its element at 0 K, and any atom that it replaces returns to its own, so no compound limits their chemical potentials. The Fermi level is in the middle of HSE06's gap, and each method has its own lowest charge there. The elements have r²SCAN's structures and magnetic orders in each method, but for weak moments and moves worth under 0.05 eV, and any change that r²SCAN found in a larger supercell is added in each. Unless it's noted otherwise, the r²SCAN and rev-vdW-DF2 values are VASP's, shifted by our DFT code's difference from it on single points in r²SCAN. The HSE06 value comes from the same code and supercells as its levels, with no dispersion forces. The rev-vdW-DF2 value comes from single points in VASP on r²SCAN's structures and spins, at each charge within 0.5 eV of the lowest in r²SCAN. HSE06's and rev-vdW-DF2's formation energies haven't been checked against measurements.", "r²SCAN": {"program": "VASP, shifted towards our DFT code", "charge": 1, "energy_eV": 0.09}, "HSE06": {"program": "our DFT code", "charge": 1, "energy_eV": 0.07, "by_charge_with_fermi_level_at_valence_band_top_eV": {"+1": -1.25}}, "rev-vdW-DF2": {"program": "VASP, shifted towards our DFT code", "charge": 1, "energy_eV": 0.06}, "agreement": {"on_the_sign": "too near zero to tell", "spread_eV": 0.03}}, "explaining_quantities": {"about": "These are for the first supercell, and the charges that came out stable, except those whose energy is only an estimate. Each functional relaxes from the last one's structure, and stops once it's predicted to gain under 8 meV more (16 in r²SCAN, after its first step), so distances may be a few hundredths of an Å off its own minimum, or still the last one's. One k-point can split bonds that should be equal, by as much as 6% for a soft centre in a narrow gap, and so a splitting of that size doesn't show a real distortion. A guest's move off its site may be false too. Orbitals are Kohn–Sham ones at the supercell's one k-point, which misses the band edges, and count from that functional's own valence-band top with no correction for the cell's charge, so they aren't transition levels. The nearest atoms needn't all be bonded.", "host_band_edges_on_r²SCAN's_structure_with_the_mean_potentials_aligned": {"r²SCAN": {"valence_band_top_eV": 0.0, "conduction_band_bottom_eV": 2.12}, "HSE06": {"valence_band_top_eV": -0.35, "conduction_band_bottom_eV": 2.29}}, "host_static_permittivity_in_r²SCAN_principal_values": [8.8, 8.8, 8.8], "r²SCAN": {"moments_and_shares": "within VASP's atomic spheres", "nearest_atoms_of_the_replaced_atom_Å": {"Zn": [2.46, 2.46, 2.47], "Mg": [2.54]}, "by_charge": {"+1": {"no_atom_moved_in_this_functional": true, "nearest_atoms_Å": {"Mg": [2.61], "Zn": [2.73, 2.73, 2.76]}, "guest_off_its_site_Å": 0.02, "largest_move_of_a_host_atom_Å": 0.3, "the_cell's_moment_μB": 0, "highest_filled_orbital": {"eV": -0.49, "percent_on_the_guest": 0}, "lowest_empty_orbital": {"eV": 3.39, "percent_on_the_guest": 4}}}}, "HSE06": {"moments_and_shares": "Hirshfeld's and Voronoi's, in our DFT code", "nearest_atoms_of_the_replaced_atom_Å": {"Zn": [2.46, 2.46, 2.47], "Mg": [2.54]}, "by_charge": {"+1": {"no_atom_moved_in_this_functional": true, "nearest_atoms_Å": {"Mg": [2.61], "Zn": [2.73, 2.73, 2.76]}, "guest_off_its_site_Å": 0.02, "largest_move_of_a_host_atom_Å": 0.3, "the_cell's_moment_μB": 0, "highest_filled_orbital": {"eV": -0.51, "percent_on_the_guest": 0}, "lowest_empty_orbital": {"eV": 3.98, "percent_on_the_guest": 5}}}}, "DD-RSH-CAM": {"moments_and_shares": "Hirshfeld's and Voronoi's, in our DFT code", "nearest_atoms_of_the_replaced_atom_Å": {"Zn": [2.47, 2.47, 2.47], "Mg": [2.53]}, "by_charge": {"+1": {"no_atom_moved_in_this_functional": true, "nearest_atoms_Å": {"Mg": [2.6], "Zn": [2.74, 2.74, 2.77]}, "guest_off_its_site_Å": 0.02, "largest_move_of_a_host_atom_Å": 0.3, "the_cell's_moment_μB": 0, "highest_filled_orbital": {"eV": -0.51, "percent_on_the_guest": 0}, "lowest_empty_orbital": {"eV": 4.69, "percent_on_the_guest": 6}}}}}, "structure": {"host": {"relaxed_in": "r²SCAN", "relaxed_by": "our DFT code", "cell": {"a": 5.738}, "sites": [["Mg", "1a", 0, 0, 0], ["Zn", "3c", 0, 0.5, 0.5], ["Se", "4e", 0.2562, 0.2562, 0.2562]], "starting_structure": "an ordered model of a disordered alloy, made by putting other elements into a structure from the Materials Project or the Crystallography Open Database and relaxing it with the learned potential PET-OMat"}, "defect_in_r²SCAN": {"supercell_vectors_Å": [[-5.738, -5.738, 5.738], [-5.738, 5.738, 5.738], [-5.738, 0.0, -11.475]], "the_16_nearest_atoms_from_the_guest_by_charge_Å": {"+1": [["Mg", -1.51, -1.5, -1.51], ["Zn", -1.65, 1.54, 1.55], ["Zn", 1.55, 1.53, -1.65], ["Zn", 1.56, -1.67, 1.55], ["Se", 0.01, 2.78, 2.79], ["Se", 2.8, 2.78, 0.0], ["Se", 2.79, 0.0, 2.79], ["Se", -2.96, 2.8, -0.04], ["Se", -0.04, 2.8, -2.97], ["Se", -2.97, -0.04, 2.81], ["Se", 2.81, -0.04, -2.97], ["Se", -0.03, -2.97, 2.82], ["Se", 2.82, -2.97, -0.04], ["Se", 0.0, -2.94, -2.94], ["Se", -2.94, -2.95, 0.0], ["Se", -2.94, -0.01, -2.94]]}}}, "notes": {"on all the methods": ["Charges from +1 to −1 were calculated, in a supercell of 48 atoms whose images lie 9.9 Å apart. There, at one mean-value k-point, away from Γ, VASP relaxed 18 defect structures with PBEsol, and then, with r²SCAN, the best at each charge that the defect held. A relaxation stops, often at its first step in the second functional, once it is predicted to gain under 4 meV more in the first or 8 meV in the second (16 after its first step), and that gain is counted. One that runs out of steps may have up to 50 meV left. The size correction (after Kumagai and Oba) uses a static permittivity of 8.8. Of the structures in PBEsol, 4 began from random distortions, at a charge of +1. Where PBEsol left other forms near the best there, the lowest few were relaxed in r²SCAN too. Last, two in PBEsol began from the best structure of a nearby charge. That stage found no clearly lower state that is counted.", "Only the nearest neighbours are listed, so longer bonds may be left out.", "Every value leaves out spin–orbit coupling, which in r²SCAN narrows the host's gap by 0.12 eV (6%).", "The host was relaxed with its symmetry kept. On a coarser k-mesh that both codes took, VASP's gap with the supercell's PAW files differs from our DFT code's in HSE06 by −0.017 eV (−0.7%), and in DD-RSH-CAM by −0.040 eV (−1.2%).", "DD-RSH-CAM's share of exact exchange comes from the electronic permittivity in r²SCAN, and wasn't made self-consistent. Fitted to the screening in the random-phase approximation on r²SCAN's bands, its inverse range is 1.21 Å⁻¹.", "The search can still miss a lower structure. In 91 settled defects of a random sample, twelve further random starting structures at each charge that they held lowered the least energy at some Fermi level by over 0.1 eV in 11, in r²SCAN's first supercell. The median of those falls was 0.4 eV (17% of the gap), and the largest 1.9 eV. Counting unstable charges too, 27 of 424 states fell by over 0.1 eV. This record's values include no such further random structures.", "To scale any error here, 0.1 eV is 3.8% of this crystal's gap in HSE06. The tests and other runs of ours that the methods' notes cite mostly used earlier builds of the programs."], "on r²SCAN": ["Aligned by the mean electrostatic potential, HSE06's valence-band top lies 0.35 eV below r²SCAN's, and its conduction-band bottom 0.17 eV above r²SCAN's, whose gap is 2.12 eV with the supercell's settings. Unless it is said below, a deep level stays put while those edges move, so its depth changes by that edge's shift.", "With r²SCAN, VASP also relaxed the states that are stable or nearly so in a larger supercell, of 96 atoms whose images lie 14.1 Å apart, and corrected them likewise. That changed their energies by −0.02 eV at +1. The results include those changes, while the structures are the first cell's. Any other charge takes the change of the nearest one that was repeated. Counting from the valence-band top, the first cell alone gave (+1/0) shallow, about 0.028 eV from the conduction-band bottom by a hydrogen-like model.", "The level (+1/0) is shallow: no deeper state of its electron was found by a search that began in PBEsol, and a hydrogen-like model with a calculated band mass of 0.16 free-electron masses binds it by roughly 0.028 eV.", "At a charge of +1, it has 1 Mg at 2.61 Å and 3 Zn at 2.73 to 2.76 Å, where Se had 3 Zn at 2.46 Å and 1 Mg at 2.55 Å.", "These energies put the crystal 14 meV per atom above its competing phases of other formulas, which is within the functional's error, so it is taken as level with them, which narrows the chemical potentials' range or fixes them.", "With the Fermi level at the valence-band top, the formation energy is 5.14 eV at a charge of −1. By these runs that charge is never stable, and in a larger cell the defect may not keep it.", "Br₂ is taken as no richer than at 1000 K and 1 bar, and all else is at 0 K. With the Fermi level less than 0.98 eV above the valence-band top its energy is below zero, so it would form until it had pushed the Fermi level back.", "HSE06 often makes so wide a gap too narrow, by a few tenths of an eV or, in the widest, by over 2 eV, so levels may lie further from one edge or both than is given, and one just inside the true gap may be missed. The edges' error also passes into the formation energies of charged states, and of those with a shallow or localised carrier.", "The chemical potentials rest on energies at 0 K in r²SCAN, by our DFT code, of the elements, the host and any competing phases, each relaxed within its symmetry and searched for lower magnetic states in small cells. Those phases were picked from lists of known and predicted crystals by earlier calculations and learned potentials' estimates, so one may have been missed. Unmeasured cells that seem to be only the host with a little of the guest weren't counted."], "on HSE06": ["Our DFT code then relaxed the perfect cell and four of the defect's structures in HSE06, on the same lattice. The perfect cell's atoms hardly moved. The valence-band top and the gap of 2.64 eV are HSE06's by our DFT code for the crystal's own cell, whose atoms were relaxed likewise, but on a k-mesh and with its symmetry kept. That hardly changed the gap.", "At each structure's end our DFT code searched for a lower electronic state, with the net spin free. The atoms were held in that search, so it can miss a state that is lower only once they have moved. For the states that count it found none more than 0.03 eV lower.", "With r²SCAN, VASP also relaxed the states that are stable or nearly so in a larger supercell, of 96 atoms whose images lie 14.1 Å apart, and corrected them likewise. That changed their energies by −0.02 eV at +1. HSE06 wasn't run in that cell, and its energies at those charges are given the same changes. Any other charge takes the change of the nearest one that was repeated.", "As the Fermi level rises through the gap, the defect's charge goes from +1 to 0. (+1/0) is shallow: no deeper state of its electron was found, and a hydrogen-like model with a calculated band mass of 0.16 free-electron masses binds it by roughly 0.028 eV. No negative state was found to be stable in the gap.", "Counting from the valence-band top, the study from r²SCAN's energies, in the same gap, has (+1/0) shallow, about 0.028 eV from the conduction-band bottom by a hydrogen-like model.", "At a charge of +1, it has 1 Mg at 2.61 Å and 3 Zn at 2.73 to 2.76 Å, where Se had 3 Zn at 2.46 Å and 1 Mg at 2.55 Å.", "The defect's own relaxation in HSE06 gained 0.00 eV at +1, 0.01 eV at 0 and 0.01 eV at −1.", "A shallow level's depth isn't the hybrid's own, since the model takes the mass and permittivity that the study in r²SCAN used. HSE06 often makes so wide a gap too narrow, by a few tenths of an eV or, in the widest, by over 2 eV, so levels may lie further from one edge or both than is given, and one just inside the true gap may be missed."], "on DD-RSH-CAM": ["Our DFT code then relaxed the perfect cell and four of the defect's structures in DD-RSH-CAM, on the same lattice. The perfect cell's atoms moved by up to 0.02 Å, which gained 0.03 eV, and the defect's structures were given the same moves beforehand. The valence-band top and the gap of 3.37 eV are DD-RSH-CAM's by our DFT code for the crystal's own cell, whose atoms were relaxed likewise, but on a k-mesh and with its symmetry kept. That widened the gap by 0.01 eV. DD-RSH-CAM's share of exact exchange falls from 100% at short range to 17% at long range, which is the inverse of the crystal's electronic permittivity, and is half way between at 0.4 Å.", "At each structure's end our DFT code searched for a lower electronic state, with the net spin free. The atoms were held in that search, so it can miss a state that is lower only once they have moved. For the states that count it found none more than 0.03 eV lower.", "With r²SCAN, VASP also relaxed the states that are stable or nearly so in a larger supercell, of 96 atoms whose images lie 14.1 Å apart, and corrected them likewise. That changed their energies by −0.02 eV at +1. DD-RSH-CAM wasn't run in that cell, and its energies at those charges are given the same changes. Any other charge takes the change of the nearest one that was repeated.", "As the Fermi level rises through the gap, the defect's charge goes from +1 to 0. (+1/0) is shallow: no deeper state of its electron was found, and a hydrogen-like model with a calculated band mass of 0.16 free-electron masses binds it by roughly 0.028 eV. No negative state was found to be stable in the gap (though the crossing (+1/−1) lies only 0.26 eV inside the conduction band).", "Counting from the valence-band top, the study from r²SCAN's energies, in HSE06's gap of 2.6 eV, has (+1/0) shallow, about 0.028 eV from the conduction-band bottom by a hydrogen-like model.", "At a charge of +1, it has 1 Mg at 2.60 Å and 3 Zn at 2.74 to 2.77 Å, where Se had 3 Zn at 2.47 Å and 1 Mg at 2.53 Å.", "At a charge of −1 it can rearrange, but the best such structure that was found misses being stable by 0.54 eV where it comes nearest: it has 2 Zn at 2.52 Å and 1 Mg at 2.71 Å, where Se had 3 Zn at 2.47 Å and 1 Mg at 2.53 Å (of which 1 Zn is now 3.07 Å away), and lies 0.6 Å off the site, and one Zn atom has moved 1.4 Å off its site.", "The defect's own relaxation in DD-RSH-CAM gained 0.00 eV at +1, 0.01 eV at 0 and 0.03 eV at −1.", "A shallow level's depth isn't the hybrid's own, since the model takes the mass and permittivity that the study in r²SCAN used."]}, "run_times": ["HSE06 single point, with a search for lower states, in our DFT code (48 atoms): 113 s on 8 vCPUs (AMD EPYC).", "HSE06 relaxation, with a search for lower states, in our DFT code, 5 runs (48 atoms): 54 to 377 s each on 8 vCPUs (AMD EPYC, Intel Xeon).", "HSE06 band edges of the host in our DFT code (8 atoms): 8 s on 16 vCPUs (AMD EPYC).", "HSE06 relaxation of the host's own cell in our DFT code (8 atoms): 14 s on 8 vCPUs (AMD EPYC).", "HSE06 band edges of the host in our DFT code (8 atoms): 13 s on 8 vCPUs (AMD EPYC).", "DD-RSH-CAM single point, with a search for lower states, in our DFT code (48 atoms): 151 s on 8 vCPUs (AMD EPYC).", "DD-RSH-CAM relaxation, with a search for lower states, in our DFT code, 5 runs (48 atoms): 108 to 668 s each on 8 vCPUs (AMD EPYC, Intel Xeon).", "DD-RSH-CAM band edges of the host in our DFT code (8 atoms): 13 s on 16 vCPUs (AMD EPYC).", "DD-RSH-CAM relaxation of the host's own cell in our DFT code (8 atoms): 32 s on 8 vCPUs (Intel Xeon).", "DD-RSH-CAM band edges of the host in our DFT code (8 atoms): 18 s on 8 vCPUs (Intel Xeon).", "HSE06 single point of a reference in our DFT code, 2 runs (3 to 4 atoms): 9 to 17 s each on 8 vCPUs (AMD EPYC).", "r²SCAN single point, with a search for lower states, in our DFT code, 2 runs (48 atoms): 40 to 104 s each on 8 vCPUs (AMD EPYC, Intel Xeon).", "r²SCAN single point of a reference in our DFT code, 2 runs (3 to 4 atoms): 3 to 6 s each on 8 vCPUs (AMD EPYC, Intel Xeon)."]}